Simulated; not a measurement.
{"film": "hydrogenated amorphous silicon nitride (SiN:H) with 20% H", "guest": "Hf", "charge": "0", "method": "Plane-wave PAW DFT in our DFT code, at Γ, in fixed periodic cells with one added atom of the guest. Many starts were proposed by a learned potential, and r²SCAN found every structure here, with a cutoff of 330 eV, coarse grids and a held total spin. Energies are single points at those structures, with a free spin and the program's search for lower electronic states, in r²SCAN, r²SCAN+rVV10 and PBEsol at 570 eV, and in HSE06 and DD-PBE0 at 510 eV. (The cutoffs are smooth, and the program's warnings quote their upper ends, 10% higher.) Another method may prefer another site, spin or path than r²SCAN's. DD-PBE0 is PBE0 with 1/ε∞ of exact exchange, here 0.28. A full shell with a wide gap was tested for a magnetic state only in r²SCAN. There is no spin–orbit coupling, and no thermal or zero-point term. A cell's highest filled and lowest empty Kohn–Sham levels are given where they lie at the guest, shifted for its images, which can put them outside the gap.", "cells": "The film is modelled by 5 periodic cells, with no surface, which were chosen from 12 for a low energy and a wide gap. Each was built from chosen groups, with no dangling bond, by Wooten, Winer and Weaire's bond switching on our own rough springs, at a chosen 2.5 g/cm³, so its chemistry is assumed, and a deposited film has more defects. The learned potential PET-MAD-S 1.6 then relaxed each, with or without a brief anneal, and kept whichever of 40 or more local disturbances lowered it, and r²SCAN+rVV10 relaxed it to zero stress. This record uses 4 of them. Once relaxed, the fourth has one twofold N.", "check_against_measurements": "This film and charge haven't been checked. In the method's main check, which it missed, singly charged ions' barriers in SiO₂ and As₂Se₃ were about a quarter too low. Six looser comparisons were from 56% too low to 31% too high, and four disputed or doubtful measurements were missed by factors of 2 to 9.", "known_errors": "Cells' barriers scatter by a median 21% of their mean. A missed chain leaves a barrier too high, and a missed site too low. Searched twice as hard from another seed, 11 barriers under 2.8 eV moved by a mean of 7% (37% at worst). Higher ones are usually too high: 11 moved by a mean of 12% (39% at worst), mostly downwards. The RPA, at r²SCAN's structures, differed from 113 full shells' barriers by a mean of 4%, and VASP's r²SCAN from 14 barriers by 1%. In cells four times as large, 9 barriers at charge +1 moved by a mean of 1.4%, and 3 other saddles weren't found again. Real films have rarer and deeper traps, and other defects, than a few small cells do.", "film_alone": {"atoms_in_a_cell": {"Si": 44, "N": 62, "H": 26}, "density_g_per_cm3": 2.55, "r²SCAN_permittivity_at_Γ_as_a_median_of_three_cells": {"static": 6.71, "optical": 3.53}, "gap_at_Γ_eV": {"r²SCAN": 4.3, "r²SCAN+rVV10": 4.19, "PBEsol": 3.71, "HSE06": 5.17, "DD-PBE0": 6.19}, "flaws_summed_over_these_cells": {"N with 4 bonds": 1, "N with 2 bonds": 1}}, "definitions": "A cell's barrier is the highest top on the lowest chain of hops found that takes the guest from its lowest site to a site at least 10 Å away, and counts from the lowest site. The search, in r²SCAN, pulled the guest from the low sites in many directions, ran elastic bands between some of them, converged the saddles that mattered, and relaxed to both sides of each. The other methods were run only at the first site and r²SCAN's one or two highest tops, so they can miss their own highest. It's that atom's own barrier, with no field and no other defect. The charge is the whole cell's, and the barrier has no correction for its images. The film's strain energy is that of its atoms as they stand, with the guest taken away, over the untouched film. Its lasting change compares the last site with the first, each emptied and relaxed. Two of the film's atoms count as bonded up to 0.33 Å over their covalent radii's sum, unless both are Si, Ge, B or P and they share two or more N, O or C neighbours. A bond is listed as broken or made only if their distance also changes by over 0.5 Å, and a metal's contacts with metals, Si or Ge aren't listed.", "this_charge's_mean_energy_over_the_stablest_at_mid-gap_eV": {"r²SCAN": 0.0, "HSE06": 0.0}, "methods_spread_percent_of_r²SCAN's": 10, "methods_agree_on_the_cells'_order": true, "by_cell": {"cell 1": {"search": "9 paths that a learned potential proposed, 573 pulls (204 of them drawing together atoms of the film that had lost a bond) and 24 bands met 416 sites and 70 converged saddles, in 31,631 force calls, of which the last 7,507 gained little or nothing.", "r²SCAN": {"first_site": {"film's_bonds_changed": {"broken": {"N–H": 2}}, "neighbours_Å": "H 1.84, H 1.88, N 2.13, N 2.34, N 2.45, N 2.52, N 2.54, N 2.64, N 2.83", "guest's_Bader_charge_e": 2.32, "cell's_moment_μB": 0, "lowest_empty_level": {"over_the_film's_valence_edge_eV": 4.48, "share_on_the_guest": 0.34}, "film's_strain_energy_eV": 10.25, "atoms_within_3.6_Å_of_the_guest_xyz": "H -0.99 1.19 -0.99; H 0.69 -0.35 -1.71; N -1.12 -1.80 -0.24; N 0.42 1.88 1.33; N 0.11 -0.70 2.34; N -2.21 0.10 1.22; N 2.31 0.15 1.04; N 1.49 -2.16 0.32; Si 1.59 -1.27 1.86; H 0.35 1.55 2.29; N 1.68 2.10 -0.87; Si 2.06 1.85 0.81; Si -2.60 -1.42 0.45; H -0.44 1.67 -2.48; Si -0.01 -3.04 0.10; H -1.73 -0.98 -2.33; H 3.06 -0.17 0.42; Si -1.38 -0.10 2.78; H 2.07 0.01 -2.40; H 2.39 1.75 -1.53; Si -0.63 3.23 1.11; H 2.12 -2.14 -1.97"}, "highest_top": {"distance_from_the_lowest_site_Å": 5.9, "film's_bonds_changed_since_then": {"broken": {"N–H": 1}, "made": {"N–H": 1}}, "neighbours_Å": "H 1.77, H 1.79, H 2.02, H 2.08, H 2.13, N 2.28, N 2.49, N 2.50", "guest's_Bader_charge_e": 2.14, "cell's_moment_μB": 0, "lowest_empty_level": {"over_the_film's_valence_edge_eV": 2.66, "share_on_the_guest": 0.47}, "film's_strain_energy_eV": 11.6, "atoms_within_3.6_Å_of_the_guest_xyz": "H -1.22 1.28 -0.15; H 0.58 1.69 -0.19; H -0.83 0.77 1.67; H -0.43 -1.34 1.54; H -0.93 0.48 -1.86; N 1.49 -0.20 -1.71; N 1.33 0.46 2.06; N -2.39 -0.71 0.01; H 1.57 0.80 -1.93; Si -2.31 0.61 1.38; Si -2.37 0.06 -1.58; Si 0.44 -0.88 2.72; H 2.27 0.17 1.79; N 2.25 -2.15 0.03; Si 2.91 -0.80 -0.83"}, "hops": [{"top_eV": 3.84, "neighbours_at_the_top_Å": "H 1.88, N 2.12, N 2.37, H 2.44, N 2.54, N 2.57, N 2.58, N 2.60, Si 2.68, N 2.90", "next_site_eV": 0.0, "neighbours_there_Å": "H 1.84, H 1.87, N 2.13, N 2.34, N 2.45, N 2.52, N 2.54, N 2.64, N 2.83", "guest_moves_Å": 0.0, "film's_largest_move_Å": 2.7}, {"top_eV": 3.68, "neighbours_at_the_top_Å": "H 1.79, H 1.80, N 1.97, N 2.17, N 2.85", "next_site_eV": 2.41, "neighbours_there_Å": "H 1.82, H 1.88, N 2.04, N 2.28, N 2.33, H 2.46", "guest_moves_Å": 3.1, "film's_largest_move_Å": 3.8, "lesser_sites_passed": 1}, {"top_is": "the highest point of a pull or a band, as no saddle converged", "neighbours_at_the_top_Å": "H 1.77, H 1.79, H 2.02, H 2.08, H 2.13, N 2.28, N 2.49, N 2.50", "next_site_eV": 3.57, "neighbours_there_Å": "H 1.82, H 1.82, H 2.02, H 2.04, H 2.13, N 2.27, N 2.45, N 2.64, N 2.72", "guest_moves_Å": 3.3, "film's_largest_move_Å": 3.4}, {"top_eV": 4.4, "neighbours_at_the_top_Å": "H 1.76, H 1.77, H 2.04, N 2.32, N 2.36, N 2.52, N 2.79", "next_site_eV": 3.36, "neighbours_there_Å": "H 1.79, H 1.86, H 1.91, N 2.38, N 2.41, N 2.63, N 2.68, N 2.75", "guest_moves_Å": 2.3, "film's_largest_move_Å": 2.4, "lesser_sites_passed": 1}, {"top_eV": 4.04, "neighbours_at_the_top_Å": "H 1.76, H 1.80, N 2.28, N 2.36, N 2.38", "next_site_eV": 2.9, "neighbours_there_Å": "H 1.79, H 1.82, N 2.22, N 2.29, N 2.37, N 2.41, N 2.92", "guest_moves_Å": 3.3, "film's_largest_move_Å": 3.7, "lesser_sites_passed": 3}], "film's_bonds_changed_at_the_end": {"broken": {"Si–H": 2, "N–H": 1}, "made": {"Si–H": 2, "N–H": 1}}, "lasting_change_in_the_film_eV": 0.01}}, "cell 2": {"search": "215 pulls (65 of them drawing together atoms of the film that had lost a bond) and 3 bands met 153 sites and 11 converged saddles, in 10,672 force calls, of which the last 8,625 gained little or nothing.", "r²SCAN": {"lowest_site": {"film's_bonds_changed": {"broken": {"N–H": 2}, "made": {"Si–H": 1}}, "neighbours_Å": "H 1.84, H 1.89, N 2.07, N 2.15, N 2.27, N 2.53, N 2.92, N 3.01", "guest's_Bader_charge_e": 2.36, "cell's_moment_μB": 0, "lowest_empty_level": {"over_the_film's_valence_edge_eV": 3.79, "share_on_the_guest": 0.41}, "film's_strain_energy_eV": 10.04, "atoms_within_3.6_Å_of_the_guest_xyz": "H -1.48 -0.60 -0.91; H -0.39 1.05 -1.52; N -1.06 1.28 1.24; N 0.90 -1.94 -0.19; N 1.25 1.87 -0.26; N 0.74 -0.13 2.41; N -1.12 -2.18 1.58; Si -0.04 1.48 2.59; Si 0.96 2.01 -2.02; N 2.90 -0.09 -0.82; H -1.91 0.45 -2.34; H -2.75 -1.40 -0.17; Si 2.59 -1.69 -0.26; Si -0.19 -3.09 0.37; H -2.31 0.14 2.14; Si 2.93 1.34 0.12; H 1.14 0.82 -2.90; Si 0.01 -1.71 2.87; Si -1.94 2.69 0.83; Si 0.77 3.29 0.64; H 2.92 0.04 -1.82; Si 2.51 -0.29 2.49"}, "highest_top": {"distance_from_the_lowest_site_Å": 7.2, "film's_bonds_changed_since_then": {"broken": {"Si–H": 1, "Si–N": 1, "N–H": 1}, "made": {"N–H": 2}}, "neighbours_Å": "H 1.75, H 2.06, N 2.18, N 2.21, N 2.30, N 2.63", "guest's_Bader_charge_e": 2.26, "cell's_moment_μB": 0, "lowest_empty_level": {"over_the_film's_valence_edge_eV": 2.71, "share_on_the_guest": 0.57}, "film's_strain_energy_eV": 12.62, "atoms_within_3.6_Å_of_the_guest_xyz": "H -1.59 -0.61 0.39; H -0.36 -1.96 0.52; N 1.47 -0.54 1.52; N -1.38 1.19 -1.25; N 1.15 -1.56 -1.23; N -1.17 2.03 1.19; H 2.02 0.31 1.71; Si 2.40 -1.24 -0.02; Si -1.10 2.74 -0.46; N 2.97 0.28 -0.63; Si -3.01 0.28 -0.67; Si -0.59 1.11 -2.90; Si -0.02 -3.14 -0.61; N 1.17 1.51 -2.58; H -0.62 2.57 1.86; N -1.16 -0.39 -3.29; N 0.45 3.48 -0.77; N -3.40 0.30 1.13"}, "hops": [{"top_eV": 4.22, "top_is": "the highest point of a pull or a band, as no saddle converged", "neighbours_at_the_top_Å": "H 1.76, N 2.02, N 2.17, N 2.28, N 2.31", "next_site_eV": 2.01, "neighbours_there_Å": "H 1.76, N 2.01, N 2.11, N 2.29, N 2.30, N 3.04", "guest_moves_Å": 4.6, "film's_largest_move_Å": 3.3, "lesser_sites_passed": 1}, {"top_eV": 4.03, "neighbours_at_the_top_Å": "H 1.73, N 2.05, N 2.19, N 2.29, N 2.63", "next_site_eV": 0.7, "neighbours_there_Å": "H 1.77, H 1.93, N 2.05, N 2.20, N 2.30, N 2.43, N 2.43", "guest_moves_Å": 2.1, "film's_largest_move_Å": 1.4, "lesser_sites_passed": 2}, {"top_eV": 4.01, "neighbours_at_the_top_Å": "H 2.04, N 2.09, N 2.10, N 2.16, N 2.48", "next_site_eV": 1.83, "neighbours_there_Å": "H 1.80, N 2.06, N 2.27, N 2.39, N 2.41, N 2.60, N 3.02", "guest_moves_Å": 3.3, "film's_largest_move_Å": 3.4, "lesser_sites_passed": 5}, {"top_is": "the highest point of a pull or a band, as no saddle converged", "neighbours_at_the_top_Å": "H 1.75, H 2.06, N 2.18, N 2.21, N 2.30, N 2.63", "next_site_eV": 2.44, "neighbours_there_Å": "H 1.80, H 1.83, N 2.03, N 2.31, N 2.47, N 2.58", "guest_moves_Å": 6.9, "film's_largest_move_Å": 6.5, "lesser_sites_passed": 6}, {"top_eV": 5.24, "top_is": "the highest point of a pull or a band, as no saddle converged", "neighbours_at_the_top_Å": "H 1.75, H 1.85, H 2.00, N 2.11, H 2.26, N 2.38, H 2.62, N 2.66", "next_site_eV": 2.81, "neighbours_there_Å": "H 1.78, H 1.88, H 1.89, N 2.04, N 2.25, N 2.72", "guest_moves_Å": 1.5, "film's_largest_move_Å": 2.8, "lesser_sites_passed": 1}, {"top_eV": 4.43, "neighbours_at_the_top_Å": "H 1.84, H 1.86, H 1.94, H 2.05, H 2.10, N 2.21, N 2.30", "next_site_eV": 4.18, "neighbours_there_Å": "H 1.80, H 1.85, H 1.93, H 2.02, N 2.29, N 2.37, N 2.37", "guest_moves_Å": 2.3, "film's_largest_move_Å": 2.7, "lesser_sites_passed": 1}], "film's_bonds_changed_at_the_end": {"broken": {"Si–H": 1, "N–H": 2}, "made": {"N–H": 2}}, "lasting_change_in_the_film_eV": 0.61}}, "cell 3": {"search": "7 paths that a learned potential proposed, 396 pulls (139 of them drawing together atoms of the film that had lost a bond) and 18 bands met 292 sites and 48 converged saddles, in 23,611 force calls, of which the last 8,058 gained little or nothing.", "r²SCAN": {"lowest_site": {"film's_bonds_changed": {"broken": {"Si–N": 4, "Si–H": 1}, "made": {"Si–N": 2, "Si–H": 1}}, "neighbours_Å": "N 2.08, N 2.09, N 2.12, N 2.37, N 2.60, Si 2.64, N 2.85", "guest's_Bader_charge_e": 2.27, "cell's_moment_μB": 0, "highest_filled_level": {"over_the_film's_valence_edge_eV": 0.55, "share_on_the_guest": 0.19}, "lowest_empty_level": {"over_the_film's_valence_edge_eV": 3.91, "share_on_the_guest": 0.38}, "film's_strain_energy_eV": 8.96, "atoms_within_3.6_Å_of_the_guest_xyz": "N 2.03 0.47 0.06; N -1.04 -0.71 -1.67; N 0.64 -1.96 0.49; N 0.30 2.08 1.11; N -2.01 1.63 -0.25; Si -1.19 -0.29 2.34; Si 1.71 2.16 -0.12; N 0.37 2.59 -1.14; Si -0.80 2.82 0.05; H 0.41 2.15 2.10; Si -0.72 -2.84 1.03; Si -0.39 -0.24 -3.16; Si 1.92 -2.08 1.65; H 1.49 -2.73 -1.19; Si -2.16 -1.99 -1.60; N -1.33 -2.07 2.41; H 1.69 -1.15 2.79; N -1.94 -2.90 -0.17; H 0.34 2.82 -2.11; Si 3.56 -0.11 0.40; N -2.58 0.81 2.36"}, "highest_top": {"distance_from_the_lowest_site_Å": 5.2, "film's_bonds_changed_since_then": {"broken": {"Si–H": 3, "Si–N": 2}, "made": {"Si–H": 3, "Si–N": 3}}, "neighbours_Å": "H 1.91, H 1.94, N 2.13, N 2.28, N 2.38", "guest's_Bader_charge_e": 1.88, "cell's_moment_μB": 0.0, "guest's_Hirshfeld_moment_μB": 0.54, "highest_filled_level": {"over_the_film's_valence_edge_eV": 1.83, "share_on_the_guest": 0.42}, "film's_strain_energy_eV": 10.8, "atoms_within_3.6_Å_of_the_guest_xyz": "H 0.58 1.12 -1.43; H -1.88 -0.38 -0.30; N -1.04 -0.50 1.79; N 2.28 -0.16 -0.02; N -0.37 -1.07 -2.09; H -0.73 -0.18 -2.45; H 2.47 -1.08 -0.42; Si 2.15 0.94 -1.44; Si -0.58 2.70 -0.38; Si -2.12 -1.77 0.42; N -0.82 -2.95 0.27; Si -0.02 -1.24 3.00; Si -2.20 0.69 2.44; Si 1.10 -1.41 -3.04; N 2.09 0.01 -2.86; N 0.91 -2.52 2.32"}, "hops": [{"top_eV": 1.65, "neighbours_at_the_top_Å": "N 2.06, N 2.13, N 2.24, N 2.51, N 2.52, Si 2.70, N 2.73, Si 2.82", "next_site_eV": 0.06, "neighbours_there_Å": "N 2.07, N 2.12, N 2.12, N 2.48, N 2.58, Si 2.65, N 2.69", "guest_moves_Å": 0.1, "film's_largest_move_Å": 0.5, "lesser_sites_passed": 2}, {"top_eV": 6.19, "top_is": "the highest point of a pull or a band, as no saddle converged", "neighbours_at_the_top_Å": "N 1.94, N 2.06, N 2.15, N 3.00, Si 3.32", "next_site_eV": 0.16, "neighbours_there_Å": "N 2.08, N 2.09, N 2.11, N 2.38, N 2.61, Si 2.63, N 2.87", "guest_moves_Å": 0.1, "film's_largest_move_Å": 1.4, "lesser_sites_passed": 1}, {"top_eV": 5.74, "top_is": "the highest point of a pull or a band, as no saddle converged", "neighbours_at_the_top_Å": "H 2.03, N 2.24, N 2.32, N 2.39, N 2.39, Si 2.54, N 2.74, N 2.79", "next_site_eV": 3.59, "neighbours_there_Å": "N 2.15, N 2.25, N 2.30, N 2.45, N 2.52, N 2.52, Si 2.65", "guest_moves_Å": 1.7, "film's_largest_move_Å": 2.1}, {"neighbours_at_the_top_Å": "H 1.91, H 1.94, N 2.13, N 2.28, N 2.38", "next_site_eV": 4.98, "neighbours_there_Å": "H 1.88, H 1.95, N 2.25, N 2.38, N 2.38, Si 2.66", "guest_moves_Å": 3.7, "film's_largest_move_Å": 2.7, "lesser_sites_passed": 6}, {"top_eV": 7.18, "neighbours_at_the_top_Å": "H 1.85, H 1.86, N 2.27, H 2.29, Si 2.46, N 2.55, Si 3.42", "next_site_eV": 4.97, "neighbours_there_Å": "H 1.76, N 2.13, N 2.39, N 2.40, N 2.46, N 2.61, Si 2.62, N 2.76, N 3.02", "guest_moves_Å": 5.3, "film's_largest_move_Å": 2.2, "lesser_sites_passed": 5}, {"top_eV": 7.1, "top_is": "the highest point of a pull or a band, as no saddle converged", "neighbours_at_the_top_Å": "H 1.79, N 2.14, N 2.14, N 2.36, N 2.48, Si 2.54, N 2.64", "next_site_eV": 4.91, "neighbours_there_Å": "H 2.05, N 2.18, N 2.31, N 2.43, N 2.47, Si 2.52, N 2.58", "guest_moves_Å": 2.8, "film's_largest_move_Å": 2.8}], "film's_bonds_changed_at_the_end": {"broken": {"Si–H": 4, "Si–Si": 1, "Si–N": 1, "N–H": 1}, "made": {"Si–H": 5, "Si–N": 3}}, "lasting_change_in_the_film_eV": -0.95}}, "cell 4": {"search": "4 paths that a learned potential proposed, 648 pulls (260 of them drawing together atoms of the film that had lost a bond) and 17 bands met 415 sites and 53 converged saddles, in 32,572 force calls, of which the last 2,219 gained little or nothing.", "r²SCAN": {"lowest_site": {"film's_bonds_changed": {"broken": {"Si–N": 5, "Si–H": 2, "N–H": 1}, "made": {"Si–Si": 1, "Si–N": 3, "N–H": 1}}, "neighbours_Å": "H 1.87, H 1.88, N 2.16, N 2.16, N 2.36, N 2.56, N 2.63", "cell's_moment_μB": 0, "lowest_empty_level": {"over_the_film's_valence_edge_eV": 3.6, "share_on_the_guest": 0.46}, "film's_strain_energy_eV": 7.01, "atoms_within_3.6_Å_of_the_guest_xyz": "H -1.25 1.19 0.72; H 0.05 -0.72 -1.73; N 2.03 0.63 -0.33; N -0.43 -0.99 1.87; N -0.05 1.92 -1.37; N -2.10 -1.28 -0.67; N 0.62 -2.56 0.03; H -2.01 -0.92 -1.63; H -0.26 1.64 -2.33; H -0.73 2.58 -1.04; Si 1.68 2.19 -1.05; Si 0.69 -2.25 1.80; Si -1.05 -2.76 -0.64; H -0.32 -0.76 -3.31; Si -1.33 -0.43 3.21; N 2.27 -1.71 2.17; H 2.90 -1.59 1.40"}, "highest_top": {"distance_from_the_lowest_site_Å": 7.9, "film's_bonds_changed_since_then": {"broken": {"N–H": 1}, "made": {"N–H": 1}}, "neighbours_Å": "H 1.73, H 1.80, H 1.97, N 2.13, N 2.37, N 2.45, N 2.76", "cell's_moment_μB": 0, "highest_filled_level": {"over_the_film's_valence_edge_eV": 0.52, "share_on_the_guest": 0.21}, "lowest_empty_level": {"over_the_film's_valence_edge_eV": 2.36, "share_on_the_guest": 0.37}, "film's_strain_energy_eV": 8.24, "atoms_within_3.6_Å_of_the_guest_xyz": "H -0.13 -1.68 0.41; H -0.92 -1.19 -0.99; H 1.85 0.69 -0.11; N -1.91 0.90 -0.21; N -1.03 -0.35 2.10; N -0.10 0.39 -2.41; Si -1.58 1.30 1.68; H -0.31 -0.57 -2.68; N -0.02 2.16 1.72; Si 2.77 -0.45 -0.58; Si -1.64 1.31 -2.04; N 2.29 -1.99 -0.05; Si 0.26 -1.02 3.09; Si -3.30 -0.32 -0.19; Si 1.51 0.89 -3.02; N 2.70 -0.27 -2.29; N 1.07 -2.43 2.42"}, "hops": [{"top_eV": 4.21, "neighbours_at_the_top_Å": "H 1.74, H 1.82, N 2.08, N 2.30, N 2.39, N 3.01", "next_site_eV": 2.97, "neighbours_there_Å": "H 1.81, H 1.81, N 2.19, N 2.34, N 2.38, N 2.44, N 2.49", "guest_moves_Å": 2.8, "film's_largest_move_Å": 3.4, "lesser_sites_passed": 2}, {"top_eV": 5.15, "neighbours_at_the_top_Å": "H 1.78, H 1.81, N 2.15, N 2.20, H 2.37, N 3.01", "next_site_eV": 1.67, "neighbours_there_Å": "H 1.84, H 1.85, N 2.13, N 2.28, N 2.31, N 2.81", "guest_moves_Å": 3.2, "film's_largest_move_Å": 5.0, "lesser_sites_passed": 3}, {"top_eV": 3.75, "neighbours_at_the_top_Å": "H 1.77, H 1.81, N 2.14, N 2.20", "next_site_eV": 2.56, "neighbours_there_Å": "H 1.80, H 1.84, N 2.24, N 2.25, N 2.27, N 2.40", "guest_moves_Å": 2.7, "film's_largest_move_Å": 4.6, "lesser_sites_passed": 2}, {"top_eV": 6.14, "top_is": "the highest point of a pull or a band, as no saddle converged", "neighbours_at_the_top_Å": "H 1.76, H 1.76, N 2.10, H 2.12, N 2.46, N 2.49, H 2.52, N 2.58", "next_site_eV": 2.93, "neighbours_there_Å": "H 1.79, H 1.83, N 2.04, N 2.24, N 2.53, N 2.76", "guest_moves_Å": 5.1, "film's_largest_move_Å": 4.9, "lesser_sites_passed": 4}, {"top_is": "the highest point of a pull or a band, as no saddle converged", "neighbours_at_the_top_Å": "H 1.73, H 1.80, H 1.97, N 2.13, N 2.37, N 2.45, N 2.76", "next_site_eV": 3.24, "neighbours_there_Å": "H 1.78, H 1.88, H 2.06, N 2.23, N 2.29, N 2.45, N 2.54", "guest_moves_Å": 1.8, "film's_largest_move_Å": 3.0}, {"top_eV": 4.66, "neighbours_at_the_top_Å": "H 1.77, H 1.85, H 2.00, N 2.18, N 2.29, N 2.33", "next_site_eV": 3.85, "neighbours_there_Å": "H 1.76, H 1.80, H 2.10, N 2.26, N 2.30, N 2.38, N 2.54, N 2.75, N 2.91", "guest_moves_Å": 3.5, "film's_largest_move_Å": 4.0, "lesser_sites_passed": 4}], "film's_bonds_changed_at_the_end": {"made": {"Si–H": 1}}, "lasting_change_in_the_film_eV": 2.95}}}, "doubts": ["Some of these results are doubtful; see the notes after them."], "notes_on_the_results": {"doubts": ["The highest top in cell 1 is the highest point of a pull or a band, as no saddle converged, so it's rough.", "The highest top in cell 2 is the highest point of a pull or a band, as no saddle converged, so it's rough.", "At the highest top in cell 3, in r²SCAN, r²SCAN+rVV10, HSE06 and DD-PBE0, much of the spin lies in the film, away from the guest.", "At the highest top in cell 3, the state in r²SCAN, r²SCAN+rVV10, PBEsol, HSE06 and DD-PBE0 has opposite spins on different atoms, but the structure was found without spin.", "In cell 3 the guest leaves the film damaged, so a lower way probably exists, which may be a collective one.", "In the single step over the highest top in cell 3, one of the film's atoms moves 1.4 Å, and the guest only 0.3 Å. That may be what frees the guest, or a lower chain may avoid it.", "The highest top in cell 4 is the highest point of a pull or a band, as no saddle converged, so it's rough.", "In cell 4 the guest leaves the film damaged, so a lower way probably exists, which may be a collective one."]}, "run_times": ["further relaxations at one charge, in r²SCAN at the searches' cutoff, in our DFT code, 4 runs (133 atoms): 83 to 99 s each on one H100.", "a stretch of the search for hops, in r²SCAN at the searches' cutoff, in our DFT code, 11 runs (133 atoms): 322 to 2,918 s each on one H100.", "searches for saddles and their ends with a learned potential, and not DFT, 10 runs (133 atoms): 500 to 917 s each on one shared H100.", "saddles from proposed paths, in r²SCAN at the searches' cutoff, in our DFT code, 3 runs (133 atoms): 192 to 246 s each on one H100.", "relaxations of the film with the guest taken out, in r²SCAN at the searches' cutoff, in our DFT code, 5 runs (132 atoms): 179 to 560 s each on 4 vCPUs (AMD EPYC, AMD EPYC 9755).", "single points in r²SCAN, with the search for lower states, in our DFT code, 17 runs (132 to 133 atoms): 219 to 1,193 s each on 8 vCPUs (AMD EPYC, AMD EPYC 9755, Intel Xeon 6975P-C).", "bands that could complete a lower chain, in r²SCAN at the searches' cutoff, in our DFT code, 4 runs (133 atoms): 60 to 108 s each on one H100.", "single points in r²SCAN, then r²SCAN+rVV10, then PBEsol, with the search for lower states, in our DFT code, 10 runs (133 atoms): 143 to 483 s each on 8 vCPUs (AMD EPYC 9755).", "single points in HSE06, then DD-PBE0, with the search for lower states, in our DFT code, 10 runs (133 atoms): 26 to 37 s each on one H100."]}